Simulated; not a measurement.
{"formula": "Au8ZnGe2", "space_group": "C2/m", "property": "Mössbauer parameters", "of": {"nucleus": "197Au"}, "method": {"name": "r²SCAN", "program": "dft", "known_error": "Those of linear gold(I) were 11 to 38% too small, and those of square-planar gold(III) up to 1.9 mm/s off, most of all where the measured one is near zero."}, "notes": ["Spin–orbit coupling is left out, which can move the gradients at and beside Au. In our tests it moved some heavy elements' by next to nothing, and Bi's in Bi₂Se₃ by over half.", "Where the asymmetry is near 1, the signs and Vzz's axis say little."], "values": {"sites": {"Au1": {"isomer_shift_mm_per_s": null, "quadrupole_splitting_mm_per_s": 1.3, "Vzz_1e21_V_per_m2": 11.1, "asymmetry": 0.83, "Vzz_axis": "at 57° to its shortest bond (to Ge)"}, "Au2": {"isomer_shift_mm_per_s": null, "quadrupole_splitting_mm_per_s": -0.92, "Vzz_1e21_V_per_m2": -8.35, "asymmetry": 0.5, "Vzz_axis": "at 45° to its shortest bond (to Ge)"}, "Au3": {"isomer_shift_mm_per_s": null, "quadrupole_splitting_mm_per_s": 0.72, "Vzz_1e21_V_per_m2": 6.13, "asymmetry": 0.79, "Vzz_axis": "along c"}, "Au4": {"isomer_shift_mm_per_s": null, "quadrupole_splitting_mm_per_s": 1.36, "Vzz_1e21_V_per_m2": 12.7, "asymmetry": 0.26, "Vzz_axis": "at 49° to its shortest bond (to Zn)"}}}, "structure": {"cell": {"a": 16.099, "b": 3.842, "c": 6.676, "beta": 93.65}, "sites": [["Au", "4i", 0.069, 0, 0.6432], ["Au", "4i", 0.163, 0, 0.1742], ["Au", "4i", 0.3155, 0, 0.4592], ["Au", "4i", 0.4564, 0, 0.746], ["Zn", "2a", 0, 0, 0], ["Ge", "4i", 0.2205, 0, 0.819]], "relaxed_in": "r²SCAN", "starting_structure": "a calculated one from the Alexandria database"}, "ground_state": {"method": "r²SCAN", "program": "dft", "energy_above_hull_meV_per_atom": 85, "magnetic_order": "none"}, "notes_on_the_results": {"notes": ["The parameters are for atoms at rest. Velocities are for the γ ray of 77.3 keV. The splitting has the sign of eQVzz, for the ground level's tabulated quadrupole moment Q of +547 mb (Stone, IAEA, INDC(NDS)-0833, 2021). A site's number counts its element's sites in the structure's order.", "At Au1 the isomer shift comes out as +1.50 mm/s.", "At Au2 the isomer shift comes out as +2.03 mm/s.", "At Au3 the isomer shift comes out as +0.86 mm/s.", "At Au4 the isomer shift comes out as +1.45 mm/s.", "By Löwdin's projections in the DFT code, Au1's d orbitals hold 9.73 electrons, and dxy + dx²−y² − (dxz + dyz)/2 − dz² is −0.03, with z along the axis of Vzz; Au2's d orbitals hold 9.65 electrons, and dxy + dx²−y² − (dxz + dyz)/2 − dz² is +0.04, with z along the axis of Vzz; Au4's d orbitals hold 9.76 electrons, and dxy + dx²−y² − (dxz + dyz)/2 − dz² is −0.04, with z along the axis of Vzz. These counts move charge from anions to cations, so they compare only between sites with like neighbours, and to about 0.03 electron. A positive imbalance makes Vzz more positive, but uneven p orbitals, which aren't counted, often outweigh it.", "The isomer shift is against a source in Pt, from the density at the nucleus by a straight line that is fitted to the measured shifts of 12 sites. It misses those by nearly a fifth of their range, so the shift isn't given as a value."]}, "run_times": {"this_property": ["r²SCAN single point with electric field gradients (11 atoms, 960 k-points): 56 s on 16 vCPUs (Intel Xeon).", "r²SCAN single point with electric field gradients on a coarser k-mesh as a check (11 atoms, 450 k-points): 73 s on 4 vCPUs (Intel Xeon).", "r²SCAN single point (11 atoms, 450 k-points): 24 s on 16 vCPUs (AMD EPYC).", "Together these used 26 vCPU-minutes."]}}